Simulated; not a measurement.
{"formula": "Ca5Ag4Al", "space_group": "P4/mmm", "property": "relaxed structure and formation energy", "method": {"name": "r²SCAN", "program": "dft", "known_error": "On alloys and other crystals with few anions or none in our tests, it missed measured formation enthalpies by 0.05 eV per atom and volumes by 1.5% on average. Its competing phases and elements may have used any of our builds. Put on one zero, their energies agreed within 0.13 meV per atom in nine of ten, but about one magnetic run in fifty ended in another state."}, "notes": ["A learned potential took the relaxation's first steps, and DFT finished it. No distortion of lower symmetry was looked for, except any that an order of spins or orbitals brings, so the crystal may be unstable against one.", "The hull is built from a list of measured and predicted phases of these elements, in the same method. Most of those were relaxed by a learned potential and then loosely by DFT, which in a few left the potential's cell as it was.", "In our tests the cohesive energies of 22 transition metals missed by 0.4 eV per atom on average, and a compound carries its elements' errors in proportion.", "The states at the Fermi level are averaged over about 0.1 eV.", "A label such as Ca1 counts that element's sites, in the structure's order.", "The formation energy is relative to fcc Ca, fcc Ag and fcc Al.", "Our list of phases has no other structure of this formula, so none was compared."], "structure": {"cell": {"a": 3.662, "c": 18.766}, "sites": [["Ca", "1a", 0, 0, 0], ["Ca", "2g", 0, 0, 0.1982], ["Ca", "2g", 0, 0, 0.3979], ["Ag", "2h", 0.5, 0.5, 0.0984], ["Ag", "2h", 0.5, 0.5, 0.299], ["Al", "1d", 0.5, 0.5, 0.5]], "relaxed_in": "r²SCAN", "before_relaxation": {"source": "a calculated one from the Alexandria database", "space_group": "P4/mmm", "cell": {"a": 3.729, "c": 18.426}, "sites": [["Ca", "1a", 0, 0, 0], ["Ca", "2g", 0, 0, 0.1988], ["Ca", "2g", 0, 0, 0.3991], ["Ag", "2h", 0.5, 0.5, 0.0997], ["Ag", "2h", 0.5, 0.5, 0.3], ["Al", "1d", 0.5, 0.5, 0.5]]}}, "values": {"formation_energy_eV_per_atom": -0.263, "energy_above_hull_meV_per_atom": 42, "cohesive_energy_eV_per_atom": 2.81, "band_gap_eV": 0.0, "states_at_fermi_level_per_eV_per_atom": 0.63, "unenhanced_sommerfeld_coefficient_mJ_per_K2_per_mol_of_atoms": 1.5, "density_g_per_cm3": 4.35, "volume_Å3_per_atom": 25.16, "magnetic_order": "none", "dimensions_of_bonding": 3, "is_polar": false, "nearest_neighbours_Å": {"Ca–Ag": 3.18, "Ca–Al": 3.22}, "neighbours": {"Ca1": "8 Ag at 3.18 Å and 6 Ca (4 at 3.66 and 2 at 3.72 Å)", "Ca2": "8 Ag (4 at 3.19 and 4 at 3.21 Å) and 6 Ca (4 at 3.66, 1 at 3.72 and 1 at 3.75 Å)", "Ca3": "4 Ag at 3.19 Å, 4 Al at 3.22 Å and 6 Ca (4 at 3.66, 1 at 3.75 and 1 at 3.83 Å)", "Ag1": "8 Ca (4 at 3.18 and 4 at 3.19 Å) and 6 Ag (4 at 3.66, 1 at 3.69 and 1 at 3.76 Å)", "Ag2": "8 Ca (4 at 3.19 and 4 at 3.21 Å), 5 Ag (4 at 3.66 and 1 at 3.76 Å) and 1 Al at 3.77 Å", "Al": "8 Ca at 3.22 Å"}, "shortest_distances_of_other_pairs_Å": {"Al–Al": 3.66}, "lowest_mixture_of_other_formulas": [{"formula": "CaAg", "space_group": "Cmcm", "share_of_atoms": 0.533, "formation_energy_eV_per_atom": -0.306, "structure_is_from": "the Materials Project"}, {"formula": "Ca5Ag3", "space_group": "I4/mcm", "share_of_atoms": 0.267, "formation_energy_eV_per_atom": -0.257, "structure_is_from": "the Materials Project"}, {"formula": "Ca2AgAl3", "space_group": "P6_3/mmc", "share_of_atoms": 0.2, "formation_energy_eV_per_atom": -0.367, "structure_is_from": "Alexandria"}], "energy_above_that_mixture_meV_per_atom": 42}, "notes_on_the_results": {"notes": ["No lower state came from starting with parallel or opposed spins."]}, "run_times": {"relaxation_and_ground_state": ["The learned potential PET-MAD, first guess at the structure, which DFT may not use (10 atoms): 15 s on 4 vCPUs (AMD EPYC).", "r²SCAN single point, 9 runs (10 atoms): from 9 s (162 k-points, light settings) to 26 s (392 k-points) on 4 vCPUs (AMD EPYC), summing to 2.3 min.", "r²SCAN single point, 4 runs (20 atoms, spin-polarised, light settings): from 11 s (81 k-points) to 16 s (64 k-points) on 16 vCPUs (AMD EPYC), summing to 54 s.", "r²SCAN relaxation (10 atoms, 144 k-points, 4 steps): 20 s on 4 vCPUs (AMD EPYC).", "r²SCAN single point with band energies (10 atoms, 256 k-points, bands at 124 k-points): 16 s on 16 vCPUs (AMD EPYC).", "Together these used 30 vCPU-minutes."]}}